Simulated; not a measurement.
{"formula": "KCeMgBr6", "space_group": "P-31c", "property": "effective masses", "method": {"name": "r²SCAN+U without spin–orbit coupling or phonons, as the bare bands' conductivity masses, averaged over each edge's carriers at 300 K", "program": "The DFT code and BoltzTraP2 26.3.1"}, "notes": ["A carrier's mass is the harmonic mean over directions.", "The distance to the next band is the least at one k-point, among the states within 0.1 eV of the edge.", "A density-of-states mass is that of one band with both spins which would hold as many carriers.", "Spin–orbit coupling splits a degenerate valence top, and can make the holes' density-of-states mass lighter.", "The moments are held in their order, which a real crystal may have lost at 300 K. Another order, even of nearly the same energy, can halve or double a heavy mass.", "Values are capped at 50 mₑ. A heavier mass is only rough, and the interpolation's noise can make it far too light.", "These masses can depend strongly on the U, and with the same U two codes differed by a quarter in one of our tests. Real carriers in such a crystal may hop as small polarons, which are left out.", "Coordinates of k are in the reciprocal axes of the conventional cell.", "The remaining notes are on the crystal's structure and ground state.", "In our tests on UO₂, CeO₂ and CeF₃, the gap in r²SCAN+U was about 1 to 3 eV too narrow (against the measured gaps in Chen and Kaltsoyannis, J. Phys. Chem. C 126, 11426, 2022; Lukens et al., Chemical Science, 2023; and Itoh et al., Journal of Luminescence, 2009).", "r²SCAN+U can choose the wrong magnetic order, or give one to a crystal that really has none."], "caution": "Some of these results are doubtful; see the notes after them.", "values": {"electron_mass_mₑ": "over 50", "electron_masses_by_direction_mₑ": {"in the ab plane": "over 50", "along c": "over 50"}, "electron_density_of_states_mass_mₑ": 32, "effective_density_of_conduction_states_at_300_K_per_cm3": 4.6e+21, "conduction_bottom_at": "M", "distance_to_the_next_conduction_band_of_its_spin_eV": 0.0, "distance_to_the_conduction_bottom_of_the_other_spin_eV": 0.84, "hole_mass_mₑ": "over 50", "hole_masses_by_direction_mₑ": {"in the ab plane": "over 50", "along c": "over 50"}, "hole_density_of_states_mass_mₑ": 24, "effective_density_of_valence_states_at_300_K_per_cm3": 2.9e+21, "valence_top_at": "M", "distance_to_the_next_valence_band_of_its_spin_eV": 0.0, "distance_to_the_valence_top_of_the_other_spin_eV": 1.4}, "structure": {"cell": {"a": 7.28, "c": 14.119}, "sites": [["K", "2b", 0, 0, 0], ["Ce", "2c", "1/3", "2/3", 0.25], ["Mg", "2d", "2/3", "1/3", 0.25], ["Br", "12i", 0.0241, 0.3778, 0.6376]], "relaxed_in": "r²SCAN+U (U = 1 eV on Ce)", "starting_structure": "a calculated one from the Alexandria database"}, "ground_state": {"method": "r²SCAN+U", "program": "dft", "energy_above_hull_meV_per_atom": 31, "magnetic_order": "ferromagnetic", "kind_of_order_is_decided_in_this_method": false}, "notes_on_the_results": {"notes": ["Electrons, whose edge lies at M: 280 mₑ in the ab plane and 6400 along c, with a harmonic mean of 400. Their density-of-states mass, that of one band with both spins which would hold as many carriers as all their valleys do, is 32.1 mₑ. Two bands of one spin meet at the edge, to within 5 meV. The other spin's edge lies about 0.84 eV higher.", "Holes, whose edge lies at M: 4900 mₑ in the ab plane and 78000 along c, with a harmonic mean of 7100. Their density-of-states mass, that of one band with both spins which would hold as many carriers as all their valleys do, is 23.7 mₑ. Two bands of one spin meet at the edge, to within 5 meV. The other spin's edge lies about 1.40 eV lower.", "HSE06 puts the conduction bottom near k = (0.33, 0.33, 0.01), so the electrons' masses may differ from these.", "HSE06 puts the valence top near k = (0.33, 0.33, 0.01), so the holes' masses may differ from these.", "The gap of these bands, 2.14 eV, is well under HSE06's, 4.81, so their edges may be other states than the real ones, or have other shapes.", "The conduction band may be cerium's 4f, which r²SCAN misplaces.", "The remaining notes are on the crystal's structure and ground state.", "The magnetic order is undecided, since the lowest states are too close to rank with confidence. The spins lie 7.3 Å or more apart and hardly couple, so they would be paramagnetic at all but the lowest temperatures."], "on_the_method": {"known_error": "We have no test on magnets or on bands as narrow as its electrons' and holes', whose masses depend strongly on the functional and the U, and whose real carriers often hop as small polarons."}}, "run_times": {"this_property": ["r²SCAN+U single point with band energies, 5 runs (18 atoms, 75 k-points, spin-polarised): from 32 s (bands at 1 k-point) to 3.6 min (bands at 320 k-points) on 16 vCPUs (Intel Xeon), summing to 8.7 min.", "BoltzTraP2, band interpolation and Boltzmann transport (18 atoms, 8 bands, 17 irreducible k-points): 3 s on 4 vCPUs (AMD EPYC).", "Together these used 2.3 vCPU-hours."]}}